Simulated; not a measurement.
{"formula": "CaTa4O11", "space_group": "P6_322", "property": "Raman spectrum", "method": {"name": "harmonic modes at Γ, from force constants, Born charges and Raman tensors by perturbation theory in r²SCAN, with Placzek's formula for a powder's areas at 532 nm and 300 K, off resonance", "program": "The DFT code, with our own scripts for the modes, their symmetries and their areas", "known_error": "In our tests on 40 insulators, half of 110 measured Raman lines were met within 1.4%, and nine in ten within 7%; the line of largest area was the one that is measured strongest in 8 of 10 crystals (whose spectra we took from memory), and no efficiency was set against a measured one."}, "notes": ["Strongest means of largest area. Widths aren't calculated, and a narrow line may stand taller.", "Polar modes are given at their transverse frequencies, with only the Raman area that is scattered near those. Their longitudinal and oblique waves scatter at other frequencies, and are left out of the lines, the total and the shares.", "Stability away from Γ wasn't calculated.", "The values leave out spin–orbit coupling.", "The remaining notes are on the crystal's structure and ground state.", "In a wide-gap oxide of Ti, V, Nb, Ta, Mo or W, the gap in r²SCAN is typically 0 to 15% below the measured edge of absorption, by our tests.", "With spin–orbit coupling a gap in r²SCAN is usually too narrow, so it needn't be nearer the real one than the gap without."], "caution": "Some of these results are doubtful; see the notes after them.", "values": {"lines_allowed_by_symmetry": 37, "strongest_line_cm-1": 148, "strongest_line_percent_of_area": 16, "strongest_line_efficiency_1e-9_per_cm_per_sr": 120, "total_efficiency_1e-9_per_cm_per_sr": 770, "lines": [{"frequency_cm-1": 63, "symmetry": "E2", "area_percent_of_strongest": 2, "kinetic_energy_and_motion": "Ta 90%"}, {"frequency_cm-1": 148, "symmetry": "E2", "area_percent_of_strongest": 100, "kinetic_energy_and_motion": "Ta 64%, O 34%"}, {"frequency_cm-1": 176, "symmetry": "E2", "area_percent_of_strongest": 89, "kinetic_energy_and_motion": "Ta 68%, O 28%"}, {"frequency_cm-1": 191, "symmetry": "E1", "area_percent_of_strongest": 24, "kinetic_energy_and_motion": "O 68%, Ca 24%"}, {"frequency_cm-1": 228, "symmetry": "A1", "area_percent_of_strongest": 64, "kinetic_energy_and_motion": "O 100%"}, {"frequency_cm-1": 317, "symmetry": "E2", "area_percent_of_strongest": 32, "kinetic_energy_and_motion": "O 73%, Ta 26%"}, {"frequency_cm-1": 393, "symmetry": "E1", "area_percent_of_strongest": 30, "kinetic_energy_and_motion": "O 92%"}, {"frequency_cm-1": 545, "symmetry": "A1", "area_percent_of_strongest": 46, "kinetic_energy_and_motion": "O 100%"}, {"frequency_cm-1": 692, "symmetry": "E2", "area_percent_of_strongest": 57, "kinetic_energy_and_motion": "O 99%; stretches Ta–O"}, {"frequency_cm-1": 904, "symmetry": "A1", "area_percent_of_strongest": 3, "kinetic_energy_and_motion": "O 100%; stretches Ta–O"}], "other_lines_cm-1": [99, 104, 116, 173, 173, 198, 221, 223, 245, 276, 316, 330], "optical_modes_by_where_symmetry_allows_them": {"Raman": "6A1 + 16E2", "infrared": "9A2", "Raman and infrared": "15E1", "neither Raman nor infrared": "8B1 + 8B2"}, "mean_electronic_permittivity": 4.74}, "structure": {"cell": {"a": 6.221, "c": 12.287}, "sites": [["Ca", "2c", "1/3", "2/3", 0.25], ["Ta", "2d", "1/3", "2/3", 0.75], ["Ta", "6g", 0.6415, 0, 0], ["O", "4f", "1/3", "2/3", 0.034], ["O", "6g", 0.2457, 0, 0], ["O", "12i", 0.0545, 0.4343, 0.6557]], "relaxed_in": "r²SCAN", "starting_structure": "a measured one from the Crystallography Open Database"}, "ground_state": {"method": "r²SCAN", "program": "dft", "energy_above_hull_meV_per_atom": 0, "magnetic_order": "none"}, "notes_on_the_results": {"notes": ["Of the 37 lines, 10 are described in full, and 15 of the highest aren't listed at all. What is described has about 72% of the area, and takes in the 8 strongest.", "The line at 176 cm⁻¹ is 89% as strong as the strongest, so a small error could make them change places."]}, "run_times": {"this_property": ["r²SCAN DFPT Γ-point phonons, permittivity and Born charges with their ground state (32 atoms, 32 k-points, 32-point k-mesh for the field's response in a reduced basis): 2.0 min on one H100 GPU.", "r²SCAN DFPT Raman tensors and χ⁽²⁾ with their ground state (32 atoms, 18 k-points, 32-point k-mesh for the field's response in a reduced basis): 13 min on 16 vCPUs (AMD EPYC).", "Together these used 3.5 vCPU-hours and 2.0 min of an H100."]}}